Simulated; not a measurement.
{"material": "amorphous Al₆₇Y₃₃ oxide", "nominal_atomic_percent": {"Al": 26.8, "O": 60.0, "Y": 13.2}, "how_its_cells_were_made": "The learned potential PET-MAD-S 1.6 cooled 6 melts of about 100 atoms (starting temperature 3500 to 3900 K) at 78 to 85 K/ps, with its pressure corrected to DFT's, to 45% of their starting temperature, and then to 300 K in a few ps. VASP, in r²SCAN+rVV10 without spin, then relaxed each glass's atoms and volume at 0 K. Springs kept the hot anions from pairing. So fast a quench leaves more disorder than a real glass has, and the composition may really crystallise or unmix.", "cell": "Number 4 of 6. One cell's values scatter about the glass's.", "atoms_in_the_cell": {"Al": 26, "O": 60, "Y": 14}, "structure": {"method": "A learned potential's quench, last relaxed in r²SCAN+rVV10 by our DFT code.", "cubic_cell_side_angstrom": 10.728, "positions_angstrom": {"Al": [[5.31, 0.35, 8.08], [9.7, 0.57, 1.41], [7.7, 9.11, 1.56], [2.93, 10.52, 6.32], [5.38, 1.69, 5.0], [6.62, 6.39, 0.63], [8.52, 4.74, 2.03], [8.95, 1.92, 9.37], [10.13, 4.16, 5.18], [4.38, 3.35, 7.5], [4.57, 7.89, 6.15], [3.44, 8.59, 8.67], [10.49, 7.02, 4.34], [4.01, 2.23, 10.2], [0.57, 9.88, 8.09], [6.33, 3.9, 9.79], [9.12, 8.82, 6.01], [7.68, 6.87, 3.7], [1.14, 6.9, 9.28], [2.19, 5.31, 3.29], [5.55, 9.35, 3.36], [8.39, 2.55, 3.41], [4.69, 6.3, 8.86], [6.84, 10.02, 5.62], [5.21, 10.06, 0.03], [7.96, 5.99, 6.33]], "O": [[3.04, 8.83, 5.77], [3.76, 10.23, 7.89], [0.63, 0.39, 9.3], [2.67, 3.54, 7.38], [0.57, 1.29, 1.21], [6.83, 5.92, 4.97], [6.2, 10.26, 9.33], [8.66, 1.05, 0.1], [4.19, 0.77, 0.46], [9.37, 9.54, 1.5], [2.97, 6.67, 8.67], [6.27, 10.18, 1.45], [9.82, 5.01, 0.87], [5.27, 3.15, 0.25], [1.26, 0.17, 6.77], [3.78, 5.81, 2.69], [8.82, 4.41, 6.39], [6.19, 0.67, 6.58], [8.89, 7.17, 5.36], [4.71, 1.95, 8.58], [10.06, 7.35, 9.79], [7.05, 5.83, 2.28], [4.97, 7.85, 7.93], [1.55, 6.36, 0.22], [9.32, 6.74, 2.98], [7.41, 7.92, 0.3], [9.89, 9.08, 7.57], [4.17, 6.22, 5.95], [0.56, 5.61, 8.21], [1.53, 8.93, 1.43], [9.37, 1.18, 3.06], [1.61, 0.34, 3.9], [0.02, 8.75, 4.84], [7.36, 5.1, 10.47], [5.4, 3.25, 6.1], [1.61, 3.83, 2.56], [7.86, 6.41, 8.02], [9.27, 4.07, 3.62], [7.5, 2.92, 8.94], [7.6, 3.14, 1.96], [2.32, 2.5, 10.07], [7.22, 2.3, 4.63], [5.89, 0.26, 3.96], [5.17, 4.61, 8.56], [5.61, 8.8, 5.1], [10.24, 3.16, 9.49], [0.35, 5.61, 5.25], [0.29, 2.66, 5.48], [9.34, 1.47, 7.67], [7.08, 8.42, 3.07], [1.63, 8.66, 8.8], [3.71, 1.16, 5.59], [2.76, 4.47, 4.76], [1.27, 6.85, 3.21], [7.47, 8.9, 6.86], [4.65, 2.63, 3.53], [4.06, 8.82, 2.67], [3.86, 9.0, 10.37], [5.04, 6.49, 10.6], [8.52, 10.25, 5.12]], "Y": [[2.14, 5.52, 6.65], [10.56, 7.42, 1.21], [9.34, 5.24, 9.27], [0.77, 3.44, 0.65], [2.4, 2.39, 4.12], [1.95, 10.69, 0.22], [5.88, 1.76, 1.95], [2.06, 9.0, 3.65], [7.68, 2.53, 6.75], [4.97, 4.86, 4.34], [3.31, 7.3, 1.13], [8.09, 8.47, 8.84], [0.91, 2.23, 8.02], [10.45, 0.48, 4.93]]}}, "density": {"method": "The volume that VASP's r²SCAN+rVV10 gave after the learned potential's quench.", "known_error": "It was 4% from the measured density (root mean square) in 45 oxide glasses and dense films.", "g_per_cm3": 3.91}, "thermal_conductivity": {"method": "Calculated by the harmonic theory of Allen and Feldman, in r²SCAN+rVV10 without spin, by our plane-wave PAW DFT code. That relaxed the cell's atoms again at its volume, to 0.003 eV/Å, and found its force constants by perturbation theory, at 500 eV and Γ. They were interpolated to 4×4×4 wavevectors, with the long-ranged forces of the Born charges. A mode's diffusivity sums its couplings to the others by the heat flux, and we gave that sum's delta function a Gaussian's standard deviation of 1.3 meV, which is four spacings of the lower half of the modes. The modes have Bose–Einstein statistics, and the structure is frozen at every temperature. Anharmonicity, the long free paths of sound waves, any electrons' heat and a film's interfaces are left out.", "known_error": "It usually reads low, and it failed its check on films. For about 55 bulk oxide glasses at room temperature, it gave a median 0.8 of the measured value, and 0.65 to 1.1 for eight in ten. About a quarter of those were measured as diffusivities, which we multiplied by our own heat capacities. For 19 oxide and nitride films the median was 0.8 too, but that range was 0.5 to 1.6, and it predicted the changes between one laboratory's films no better than assuming none. In–Zn and In–Ga–Zn oxides read 0.45 to 0.75, and no oxide of Hf or Zr could be checked. Other temperatures are nearly unchecked, and the cold values can be much lower still, as Si₃N₄'s was at 100 K.", "cautions": ["Some of these results are doubtful; see the notes after them."], "at_300_k_w_per_m_k": 0.989, "along_x_y_and_z_at_300_k_w_per_m_k": [0.961, 1.01, 0.997], "by_temperature_w_per_m_k": {"100 K": 0.45, "150 K": 0.653, "200 K": 0.802, "250 K": 0.91, "300 K": 0.989, "400 K": 1.09, "500 K": 1.15, "600 K": 1.18}, "notes_on_the_results": {"cautions": ["In this cell, some interpolated modes away from Γ are imaginary, and are left out."]}}, "dielectric_response": {"method": "Perturbation theory in r²SCAN+rVV10 by our DFT code, on a shifted 2×2×2 mesh, with the ions' part from the harmonic modes at Γ. One soft mode can dominate that part in a cell.", "known_error": "These weren't themselves checked against measurements. In 356 oxide cells both constants were a median 2% above those of a method in VASP, whose static constant erred by about 25% against measured oxides. That one was 1.6 to 1.8 times too high for five of nine films with much La or Zr, and only 0.4 to 0.6 of the four highest measured constants, those of Nb₂O₅, SrTa₂O₆, LaLuO₃ and a bismuth borate.", "electronic_dielectric_constant": 3.17, "static_dielectric_constant": 13.0, "mean_born_charges_e": {"Al": 2.71, "O": -2.02, "Y": 3.65}}, "run_times": ["r²SCAN+rVV10 relaxation, perturbation theory with a field and Allen–Feldman sums in our DFT code (100 atoms): 410 s on 16 vCPUs (AMD EPYC)."]}